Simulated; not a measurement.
{"material": "amorphous La₀.₉Ti₀.₁O₁.₅₅ on monolayer WSe₂", "family": "amorphous insulators on monolayer channels", "design": {"channel": "WSe2", "host": "La", "guest": "Ti", "share": 0.1, "nitrogen": 0}, "what": "one periodic stack of amorphous La₀.₉Ti₀.₁O₁.₅₅ and monolayer WSe₂, with two interfaces", "formula": "La38Ti4W12H8O69Se24", "method": "A stack is periodic, with one perfect trigonal prismatic sheet of 12 formula units between the two faces of a film of the insulator. The film was melted and quenched alone by the learned potential PET-MAD, with every mass set to 25 u, and four hydrogens on each face, which extra anions balance (two H₂O in an oxide). Restraints kept it within 21 Å, the anions apart, and each hydrogen on an anion near its face. That potential, with D3's dispersion, laid the sheet on the film and set the stack's height. Then r²SCAN+rVV10 relaxed its atoms for up to about eight steps at Γ, and r²SCAN at one other k-point lined up the sheet and the film's middle by the potentials at their atoms. The insulator's edges are medians over 6 cells of the glass alone, which PET-MAD quenched and r²SCAN relaxed. They are from PBE0 with 1/ε∞ of exact exchange, in one snapshot of PET-MAD's zero-point and 300 K vibrations. The sheet is cut from the 2H crystal, as r²SCAN+rVV10 relaxes that. Its edges are the free sheet's in HSE06, each moved as spin–orbit coupling moves r²SCAN's. The code is our DFT code, but for the crystal, the spin–orbit shifts and the glass's ε∞, which are VASP's.", "check_against_measurements": {"summary": "This method failed its check, against 20 barriers for holes by photoemission on MoS₂ and WS₂ of one or more layers. A change of insulator was 1.31 eV off (root mean square), where 0.5 was allowed and predicting no change gives 1.28. The values were 1.0 eV off, and the worst, one each of TiO₂ and ZnO, 2.5 eV. Three changes of channel on silica were 0.95 eV off, against 0.57. Six conduction edges by internal photoemission were from 0.4 eV too low to 1.4 eV too high. These figures are from before hydrogen was tethered to the anions in the melt. The channel's gap, which the barrier for electrons subtracts, is unchecked, as are the density, the permittivity and the bonds.", "properties": {}}, "caveats": ["The barriers rest on the dipoles of the film's faces, which the potential and the assumed amount of hydrogen set, and the standard errors leave that out. The potential feels no long-range field, and nothing keeps a film unpolarised. So a stack's barriers are for the film's middle, between faces whose own can differ by 2 eV. An insulator that is grown on a sheet may meet it quite differently, and its screening of the sheet's gap isn't included.", "A stack has a gap if r²SCAN gives it over 0.3 eV at its one k-point. The others are averaged in, and the mean is unsound if they are the majority.", "By our own rule, a cell is partly crystallised if its cations' strongest Bragg peak is over half a perfect crystal's. Glassy ones have 0.15 to 0.4 of it, and some lie between.", "The hybrid's gaps of these glasses can miss those of real films by about 2 eV either way. Silica's is 9.9 eV against a measured 8.9 (Afanas'ev and Stesmans, 2000).", "The quick quench leaves defects in some films, such as molecules of water, or silicon with under four anions."], "this_stack": {"electron_barrier_ev": 2.837, "hole_barrier_ev": 0.513, "r2scan_gap_at_one_k_point_ev": 1.377}, "mean_of_all_stacks": {"electron_barrier_ev": 3.051, "hole_barrier_ev": 0.302, "percent_with_a_gap": 100.0}, "partly_crystallised": false, "strongest_bragg_peak_of_the_cations": 0.438, "closest_pair_across_without_hydrogen": {"atoms": "Se–O", "angstrom": 3.11}, "hydrogens_on_no_anion": 0, "oxygens_with_two_or_more_hydrogens": 0, "quench_ps": 15.6, "structure_from_learned_potential": {"lattice_angstrom": [[11.424, 0.0, 0.0], [-5.712, 9.894, 0.0], [0.0, 0.0, 25.388]], "sites_fractional": [["W", 0.1469, 0.6472, 0.0614], ["Se", 0.8149, 0.3132, 0.9943], ["Se", 0.8131, 0.3146, 0.126], ["W", 0.3122, 0.9802, 0.0607], ["Se", 0.9821, 0.6477, 0.9954], ["Se", 0.9784, 0.6461, 0.1259], ["W", 0.147, 0.1463, 0.061], ["Se", 0.8143, 0.8149, 0.9953], ["Se", 0.8131, 0.8129, 0.1262], ["W", 0.3121, 0.4791, 0.0617], ["Se", 0.981, 0.1474, 0.9959], ["Se", 0.9808, 0.1474, 0.1265], ["W", 0.4788, 0.8121, 0.0619], ["Se", 0.1466, 0.4807, 0.9962], ["Se", 0.1458, 0.48, 0.1271], ["W", 0.4794, 0.3143, 0.0592], ["Se", 0.1463, 0.98, 0.9948], ["Se", 0.1462, 0.9797, 0.1264], ["W", 0.6463, 0.648, 0.0601], ["Se", 0.3113, 0.3132, 0.995], ["Se", 0.3147, 0.3126, 0.1262], ["W", 0.8146, 0.9806, 0.0612], ["Se", 0.4764, 0.6446, 0.9963], ["Se", 0.4803, 0.6457, 0.1272], ["W", 0.6488, 0.1487, 0.06], ["Se", 0.3137, 0.8139, 0.9965], ["Se", 0.3132, 0.8149, 0.1272], ["W", 0.8142, 0.4798, 0.0594], ["Se", 0.4791, 0.1461, 0.9948], ["Se", 0.4823, 0.1492, 0.1238], ["W", 0.9806, 0.8143, 0.0607], ["Se", 0.6468, 0.4817, 0.9936], ["Se", 0.6472, 0.4803, 0.1235], ["W", 0.9798, 0.3137, 0.0611], ["Se", 0.6468, 0.9788, 0.9963], ["Se", 0.6468, 0.9815, 0.1259], ["O", 0.6948, 0.9863, 0.4768], ["La", 0.9252, 0.1223, 0.4927], ["La", 0.9634, 0.7749, 0.5715], ["La", 0.6453, 0.1596, 0.5432], ["La", 0.1909, 0.562, 0.8133], ["La", 0.6404, 0.3846, 0.3233], ["O", 0.2964, 0.5048, 0.3669], ["O", 0.4287, 0.6785, 0.812], ["O", 0.7487, 0.4037, 0.4033], ["La", 0.357, 0.0322, 0.3721], ["O", 0.2098, 0.0731, 0.4249], ["O", 0.8419, 0.6656, 0.4819], ["O", 0.0716, 0.3154, 0.7858], ["La", 0.8202, 0.193, 0.8278], ["La", 0.9787, 0.397, 0.5845], ["O", 0.4619, 0.5391, 0.5738], ["O", 0.5794, 0.5273, 0.3633], ["O", 0.6149, 0.7507, 0.8932], ["O", 0.5191, 0.7571, 0.31], ["La", 0.0784, 0.6777, 0.6948], ["La", 0.1247, 0.1675, 0.61], ["O", 0.1082, 0.2966, 0.5427], ["La", 0.6961, 0.1678, 0.4125], ["O", 0.2123, 0.5599, 0.5878], ["O", 0.8569, 0.298, 0.4921], ["O", 0.2178, 0.3573, 0.6874], ["O", 0.1344, 0.056, 0.3163], ["La", 0.0097, 0.854, 0.4305], ["O", 0.2776, 0.6783, 0.7196], ["O", 0.2011, 0.6116, 0.4681], ["La", 0.4766, 0.1815, 0.8114], ["La", 0.4392, 0.5365, 0.2963], ["O", 0.9942, 0.5895, 0.5524], ["O", 0.7243, 0.3258, 0.6112], ["O", 0.0612, 0.7039, 0.3949], ["O", 0.1786, 0.8278, 0.6232], ["O", 0.5772, 0.3318, 0.5206], ["La", 0.6382, 0.772, 0.5494], ["La", 0.1772, 0.8692, 0.8343], ["O", 0.8433, 0.8804, 0.3862], ["O", 0.2257, 0.1325, 0.6943], ["O", 0.6717, 0.9551, 0.8139], ["O", 0.3953, 0.2561, 0.3329], ["La", 0.506, 0.5573, 0.8486], ["O", 0.8329, 0.5448, 0.7189], ["O", 0.9434, 0.7531, 0.876], ["O", 0.4792, 0.7969, 0.585], ["O", 0.4922, 0.4817, 0.6864], ["O", 0.0594, 0.657, 0.7872], ["O", 0.4851, 0.2491, 0.7127], ["O", 0.5924, 0.4789, 0.2492], ["La", 0.2498, 0.6796, 0.3765], ["La", 0.2306, 0.283, 0.391], ["La", 0.3717, 0.5992, 0.6493], ["O", 0.6072, 0.123, 0.882], ["O", 0.3683, 0.3376, 0.7872], ["Ti", 0.3645, 0.3197, 0.716], ["O", 0.0012, 0.1951, 0.403], ["O", 0.0281, 0.9798, 0.7911], ["O", 0.4375, 0.8763, 0.3924], ["O", 0.1486, 0.8792, 0.5079], ["O", 0.8219, 0.1342, 0.586], ["La", 0.3645, 0.0405, 0.6524], ["O", 0.968, 0.9833, 0.5525], ["La", 0.4897, 0.865, 0.8806], ["La", 0.9201, 0.0519, 0.3277], ["Ti", 0.0314, 0.2859, 0.716], ["La", 0.7543, 0.0192, 0.6625], ["O", 0.9582, 0.4349, 0.864], ["La", 0.5689, 0.4191, 0.5993], ["La", 0.5618, 0.9631, 0.2848], ["O", 0.1897, 0.9069, 0.7351], ["O", 0.3403, 0.1005, 0.2341], ["La", 0.6143, 0.8136, 0.4019], ["La", 0.8434, 0.5474, 0.8147], ["O", 0.9875, 0.1154, 0.6869], ["La", 0.3361, 0.1334, 0.5049], ["O", 0.5766, 0.1563, 0.3317], ["La", 0.4905, 0.8602, 0.7475], ["O", 0.4931, 0.1216, 0.4473], ["O", 0.2814, 0.1003, 0.8603], ["O", 0.5433, 0.6587, 0.4733], ["O", 0.8338, 0.1868, 0.7331], ["O", 0.6104, 0.793, 0.6888], ["La", 0.7299, 0.3083, 0.7014], ["La", 0.1534, 0.1991, 0.8466], ["O", 0.5684, 0.0483, 0.685], ["O", 0.7155, 0.0232, 0.3525], ["La", 0.6121, 0.4911, 0.453], ["Ti", 0.2706, 0.1821, 0.2785], ["La", 0.7246, 0.673, 0.7019], ["La", 0.9502, 0.5321, 0.4619], ["O", 0.4216, 0.024, 0.5646], ["O", 0.7846, 0.034, 0.2488], ["O", 0.7082, 0.319, 0.7969], ["O", 0.7354, 0.6613, 0.6061], ["O", 0.2647, 0.4363, 0.8789], ["O", 0.9981, 0.4104, 0.6813], ["O", 0.9343, 0.0995, 0.8713], ["Ti", 0.0802, 0.9784, 0.7236], ["La", 0.2689, 0.779, 0.5458], ["O", 0.3073, 0.8601, 0.2998], ["La", 0.8141, 0.8738, 0.8483], ["O", 0.7071, 0.6506, 0.7995], ["O", 0.2563, 0.7386, 0.8732], ["O", 0.4131, 0.9618, 0.8076], ["O", 0.9559, 0.8452, 0.6816], ["O", 0.3613, 0.3484, 0.465], ["O", 0.238, 0.3155, 0.2683], ["La", 0.3036, 0.4963, 0.5083], ["O", 0.3418, 0.2111, 0.5973], ["H", 0.3905, 0.1361, 0.2023], ["H", 0.8186, 0.0465, 0.2134], ["H", 0.6073, 0.48, 0.2117], ["H", 0.2564, 0.8701, 0.2724], ["H", 0.9475, 0.7316, 0.9126], ["H", 0.9752, 0.4498, 0.9013], ["H", 0.6222, 0.1681, 0.9155], ["H", 0.2408, 0.4509, 0.914]]}, "structure_after_r2scan": {"lattice_angstrom": [[11.424, 0.0, 0.0], [-5.712, 9.894, 0.0], [0.0, 0.0, 25.388]], "sites_fractional": [["W", 0.1449, 0.5988, 0.0653], ["Se", 0.8123, 0.2644, 0.9985], ["Se", 0.8112, 0.2662, 0.1306], ["W", 0.3102, 0.9305, 0.0654], ["Se", 0.9794, 0.5996, 0.9989], ["Se", 0.977, 0.5982, 0.1304], ["W", 0.145, 0.0981, 0.0652], ["Se", 0.8107, 0.766, 0.9989], ["Se", 0.8108, 0.7645, 0.1307], ["W", 0.3106, 0.4314, 0.0653], ["Se", 0.9785, 0.0983, 0.9995], ["Se", 0.9785, 0.0983, 0.1312], ["W", 0.478, 0.7646, 0.0654], ["Se", 0.1431, 0.4314, 1.0], ["Se", 0.1442, 0.4315, 0.1314], ["W", 0.4767, 0.2648, 0.0639], ["Se", 0.1451, 0.932, 0.999], ["Se", 0.1439, 0.9309, 0.1312], ["W", 0.6443, 0.5985, 0.0644], ["Se", 0.3096, 0.2652, 0.9985], ["Se", 0.312, 0.2655, 0.1302], ["W", 0.8115, 0.9318, 0.0652], ["Se", 0.4767, 0.5978, 0.9992], ["Se", 0.4779, 0.5975, 0.1312], ["W", 0.6454, 0.0992, 0.0648], ["Se", 0.3117, 0.7648, 0.9997], ["Se", 0.3113, 0.7647, 0.1315], ["W", 0.8119, 0.4316, 0.0639], ["Se", 0.4757, 0.0964, 0.9994], ["Se", 0.479, 0.0989, 0.1298], ["W", 0.9777, 0.7656, 0.0648], ["Se", 0.6444, 0.4319, 0.9979], ["Se", 0.6446, 0.4301, 0.129], ["W", 0.9774, 0.2643, 0.0653], ["Se", 0.6448, 0.9324, 0.9996], ["Se", 0.6445, 0.9322, 0.131], ["O", 0.6773, 0.9931, 0.4833], ["La", 0.9171, 0.1243, 0.4822], ["La", 0.9555, 0.7734, 0.5663], ["La", 0.6424, 0.1399, 0.5547], ["La", 0.1893, 0.5778, 0.8201], ["La", 0.6521, 0.405, 0.3223], ["O", 0.304, 0.5275, 0.3584], ["O", 0.4261, 0.6994, 0.8108], ["O", 0.7436, 0.4092, 0.4039], ["La", 0.3367, 0.0505, 0.357], ["O", 0.1892, 0.0796, 0.4153], ["O", 0.8384, 0.6643, 0.4809], ["O", 0.0702, 0.339, 0.7911], ["La", 0.8262, 0.2135, 0.8296], ["La", 0.9738, 0.3976, 0.5823], ["O", 0.4625, 0.5437, 0.5733], ["O", 0.5874, 0.5391, 0.3646], ["O", 0.6132, 0.7626, 0.8944], ["O", 0.56, 0.7857, 0.3104], ["La", 0.0804, 0.6791, 0.6918], ["La", 0.1009, 0.1552, 0.6024], ["O", 0.0992, 0.295, 0.5384], ["La", 0.6613, 0.1717, 0.4186], ["O", 0.2071, 0.5595, 0.5887], ["O", 0.8439, 0.2939, 0.4951], ["O", 0.2306, 0.3854, 0.7], ["O", 0.1301, 0.1128, 0.304], ["La", 0.0045, 0.8582, 0.4316], ["O", 0.2869, 0.7033, 0.7138], ["O", 0.2025, 0.6187, 0.4657], ["La", 0.4803, 0.2015, 0.8122], ["La", 0.4612, 0.562, 0.2942], ["O", 0.9952, 0.5934, 0.5494], ["O", 0.7273, 0.3308, 0.6115], ["O", 0.053, 0.7042, 0.3914], ["O", 0.1618, 0.8346, 0.6205], ["O", 0.5711, 0.3198, 0.5175], ["La", 0.6366, 0.7818, 0.5503], ["La", 0.1774, 0.8885, 0.8271], ["O", 0.8471, 0.9235, 0.4038], ["O", 0.2261, 0.1495, 0.6928], ["O", 0.6765, 0.9713, 0.8128], ["O", 0.3954, 0.2959, 0.3205], ["La", 0.5088, 0.5768, 0.8412], ["O", 0.8368, 0.5596, 0.718], ["O", 0.9489, 0.7714, 0.8754], ["O", 0.469, 0.7978, 0.5801], ["O", 0.4973, 0.4834, 0.6837], ["O", 0.064, 0.6662, 0.7861], ["O", 0.4814, 0.2479, 0.7158], ["O", 0.634, 0.5228, 0.2482], ["La", 0.2482, 0.6943, 0.3761], ["La", 0.2381, 0.3062, 0.3882], ["La", 0.3724, 0.6031, 0.6491], ["O", 0.6107, 0.1379, 0.8839], ["O", 0.3765, 0.3514, 0.7887], ["Ti", 0.3662, 0.3302, 0.7166], ["O", 0.0108, 0.2311, 0.3985], ["O", 0.028, 0.0044, 0.7898], ["O", 0.4393, 0.9004, 0.3849], ["O", 0.1474, 0.8804, 0.5019], ["O", 0.8328, 0.1242, 0.5925], ["La", 0.3525, 0.0465, 0.6505], ["O", 0.9729, 0.9864, 0.5387], ["La", 0.4928, 0.8831, 0.8769], ["La", 0.9131, 0.0731, 0.333], ["Ti", 0.0414, 0.3134, 0.7189], ["La", 0.7728, 0.0275, 0.6716], ["O", 0.9561, 0.4542, 0.869], ["La", 0.5631, 0.415, 0.5946], ["La", 0.5632, 0.9795, 0.2904], ["O", 0.1616, 0.9098, 0.7291], ["O", 0.3369, 0.1158, 0.2315], ["La", 0.6102, 0.8295, 0.4056], ["La", 0.8468, 0.5652, 0.8123], ["O", 0.0058, 0.1504, 0.6897], ["La", 0.3248, 0.1338, 0.5005], ["O", 0.5649, 0.1736, 0.3271], ["La", 0.4917, 0.8782, 0.7424], ["O", 0.4542, 0.1358, 0.4317], ["O", 0.2788, 0.1121, 0.8603], ["O", 0.5436, 0.6679, 0.4737], ["O", 0.8388, 0.2056, 0.7364], ["O", 0.6022, 0.7944, 0.6857], ["La", 0.7261, 0.3142, 0.7013], ["La", 0.1561, 0.2157, 0.8449], ["O", 0.5741, 0.0597, 0.6762], ["O", 0.7132, 0.0504, 0.3598], ["La", 0.6074, 0.4947, 0.4537], ["Ti", 0.2754, 0.2242, 0.2657], ["La", 0.7242, 0.6808, 0.697], ["La", 0.9467, 0.5312, 0.4597], ["O", 0.4121, 0.0262, 0.5625], ["O", 0.7918, 0.0856, 0.2532], ["O", 0.7126, 0.3365, 0.7983], ["O", 0.7352, 0.66, 0.6039], ["O", 0.2786, 0.4506, 0.8817], ["O", 0.0019, 0.426, 0.6803], ["O", 0.9385, 0.1157, 0.8751], ["Ti", 0.0697, 0.0021, 0.7203], ["La", 0.2609, 0.78, 0.545], ["O", 0.3031, 0.8594, 0.2935], ["La", 0.8177, 0.8914, 0.8481], ["O", 0.7158, 0.675, 0.7972], ["O", 0.2579, 0.7642, 0.8754], ["O", 0.4124, 0.98, 0.8029], ["O", 0.9296, 0.8938, 0.6755], ["O", 0.3577, 0.3569, 0.4645], ["O", 0.2754, 0.3689, 0.2432], ["La", 0.3024, 0.503, 0.5097], ["O", 0.3267, 0.2103, 0.594], ["H", 0.4269, 0.16, 0.2171], ["H", 0.8371, 0.1073, 0.2197], ["H", 0.664, 0.5577, 0.2135], ["H", 0.2496, 0.8559, 0.2635], ["H", 0.9662, 0.753, 0.9108], ["H", 0.9717, 0.483, 0.9053], ["H", 0.628, 0.1888, 0.916], ["H", 0.2583, 0.4665, 0.917]]}, "definitions": "The barrier for holes is the channel's valence edge less the insulator's, and that for electrons is the insulator's conduction edge less the channel's. By our own rule, the glass's valence edge passes over one filled level for every 20 anions, which in oxides usually puts it 0.2 to 0.7 eV under the highest, and with nitrogen can put it further. Its conduction edge passes over up to as many empty levels that are spread over fewer than ten atoms.", "run_times": ["r²SCAN and HSE06 on the channel in our DFT code, 2 runs (3 to 12 atoms): 24 to 45 s each on 16 vCPUs (AMD EPYC, Intel Xeon).", "melt, quench and vibrations of the glass with PET-MAD, 6 runs (92 atoms): 1,781 to 1,910 s each on 4 vCPUs (AMD EPYC).", "r²SCAN relaxation of the glass in our DFT code, 6 runs (92 atoms): 167 to 620 s each on 16 vCPUs (AMD EPYC).", "levels of the glass in our DFT code, once with HSE06 and twice with dielectric-dependent PBE0, 6 runs (92 atoms): 241 to 458 s each on 16 vCPUs (AMD EPYC, Intel Xeon).", "melt and quench of the film with PET-MAD, 16 runs (119 atoms): 1,855 to 2,255 s each on 4 vCPUs (AMD EPYC).", "relaxation of the sheet on the film with PET-MAD and D3, 16 runs (155 atoms): 254 to 680 s each on 4 vCPUs (AMD EPYC).", "r²SCAN+rVV10 relaxation of the stack in our DFT code, 15 runs (155 atoms): 105 to 240 s each on 16 vCPUs (AMD EPYC, Intel Xeon).", "r²SCAN+rVV10 relaxation of the stack in our DFT code, with no result as it stopped with an error, 2 runs: 330 to 452 s each on 16 vCPUs (AMD EPYC)."]}